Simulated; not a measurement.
{"formula": "Tl3HoAs2O6", "space_group": "P-3m1", "property": "orbital make-up of the electronic states", "method": {"name": "r²SCAN, with Löwdin's projections of the states", "program": "our DFT code", "known_error": "In our tests on 61 crystals, our DFT code and VASP agreed within 0.05 eV on a centre and 1 point on a share nine times in ten, but another choice of orbitals often changes a share by 10 to 60% of itself, and typically moves a centre by 0.1 eV, or by 0.3 for an early metal's d and 0.7 for a metal's p."}, "notes": ["Our DFT code projects the states on free atoms' orbitals, made orthogonal by Löwdin's method, and our own script averages over energy, so counts and shares are approximate.", "A shell's centre is the mean energy of the middle 80% of its filled states, over all its element's atoms, and its marks are the means around their 10% and 90% points. Its count includes its share of the bonds, so a formally empty shell has one too.", "What a shell has below the lowest energy that is counted, as in the 2s bands of N, O and F, is left out, so its count can be short.", "Energies are from the valence-band top, and states are counted down to −12 eV, or −17 for Tl 6s and As 4s. A shell may have gaps between its marks, so its centre is a mean and needn't be a level. Weight in a distant band can pull a mark far out, and the centre too.", "The shares of the highest filled and the lowest empty state are means over any states that are degenerate with them. Those within 0.3 eV can differ, since a flatter band nearby can outweigh that state.", "The rest of the states lies in shells that aren't named, such as most elements' outer s, or in no orbital, as between the atoms. Most metals' empty p shells aren't projected on, so their neighbours' counts and shares take in part of that weight.", "The d shell of Ho is wide enough to take in part of the neighbours' states, so its weight in the filled states can be too high.", "These states are calculated without spin–orbit coupling, which would split Tl 6p.", "The remaining notes are on the crystal's structure and ground state.", "Ho is calculated as trivalent, with its 4f electrons held in the core, so their moment and levels are left out. Its PAW file is pslibrary's, regenerated with an added f projector that was set by agreement with VASP.", "The gap in r²SCAN is usually too narrow, but the 4f levels that are left out, above all Pr's and Tb's, can really lie inside a wide gap, and make the real one narrower still.", "With spin–orbit coupling a gap in r²SCAN is usually too narrow, so it needn't be nearer the real one than the gap without.", "The ground state's values with spin–orbit coupling are our DFT code's without it, plus the changes that VASP finds in r²SCAN, since our DFT code can't add it with our PAW files that hold 4f electrons in the core."], "caution": "The crystal's structure or ground state is in some doubt; see the notes after the results.", "structure": {"cell": {"a": 5.913, "c": 7.261}, "sites": [["Tl", "1a", 0, 0, 0], ["Tl", "2d", "1/3", "2/3", 0.3214], ["Ho", "1b", 0, 0, 0.5], ["As", "2d", "1/3", "2/3", 0.7876], ["O", "6i", 0.1803, 0.8197, 0.6753]], "relaxed_in": "r²SCAN", "starting_structure": "a calculated one from the Alexandria database"}, "values": {"filled_shells": {"Tl 6s": {"electrons_per_atom": 1.9, "centre_eV": -3.66, "lower_mark_eV": -5.8, "upper_mark_eV": -0.8}, "Tl 6p": {"electrons_per_atom": 0.6, "centre_eV": -3.01, "lower_mark_eV": -5.5, "upper_mark_eV": -0.9}, "Ho 5d": {"electrons_per_atom": 1.3, "centre_eV": -4.07, "lower_mark_eV": -7.1, "upper_mark_eV": -1.3}, "As 4s": {"electrons_per_atom": 1.2, "centre_eV": -7.42, "lower_mark_eV": -9.3, "upper_mark_eV": -0.6}, "As 4p": {"electrons_per_atom": 1.8, "centre_eV": -4.02, "lower_mark_eV": -5.7, "upper_mark_eV": -0.7}, "O 2p": {"electrons_per_atom": 4.9, "centre_eV": -2.92, "lower_mark_eV": -6.1, "upper_mark_eV": -1.0}}, "shares_within_0.3_eV_of_the_valence_band_top_percent": {"O 2p": 54, "Tl 6s": 16, "As 4p": 13, "As 4s": 11, "Tl 6p": 3, "Ho 5d": 1, "the rest": 2}, "shares_within_0.3_eV_of_the_conduction_band_bottom_percent": {"Tl 6p": 60, "O 2p": 13, "As 4p": 10, "As 4s": 6, "Ho 5d": 2, "Tl 6s": 1, "the rest": 7}, "shares_of_the_highest_filled_state_percent": {"O 2p": 54, "Tl 6s": 19, "As 4p": 14, "As 4s": 10, "Tl 6p": 1, "the rest": 2}, "shares_of_the_lowest_empty_state_percent": {"Tl 6p": 62, "As 4s": 16, "O 2p": 7, "As 4p": 6, "Ho 5d": 4, "Tl 6s": 3, "the rest": 3}}, "ground_state": {"method": "r²SCAN", "program": "our DFT code", "energy_above_hull_meV_per_atom": 14, "magnetic_order_without_4f_moments": "none"}, "notes_on_the_results": {"notes": ["The remaining notes are on the crystal's structure and ground state.", "The ground state's band edges weren't searched for again with spin–orbit coupling, so its gap with that may be too wide."]}, "run_times": {"this_property": ["Our DFT code, r²SCAN single point with density of states (12 atoms, 100 k-points, 968-point k-mesh for the density of states): 13 s on 16 vCPUs (Intel Xeon)."]}}